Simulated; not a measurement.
{"material": "amorphous Si₂Ta₂O₉ on Si₃Ge", "family": "amorphous insulators on silicon, germanium and other cubic channels", "design": {"channel": "Si3Ge", "host": "Ta", "guest": "Si", "share": 0.5, "nitrogen": 0}, "what": "band alignment of amorphous Si₂Ta₂O₉ and Si₃Ge(001), as the mean of 10 stacks", "method": "A stack is periodic, with two abrupt interfaces on Si₃Ge(001), and has no native oxide, interlayer, hydrogen or fixed charge. The insulator has just enough extra anions to take the electrons of the faces' cut bonds. The channel is an unstrained, ordered cell of eight atoms, and not a random alloy. The insulator was melted and quenched between the faces by the learned potential PET-MAD, with every mass set to 25 u, under restraints that keep the channel whole, its back bonds free of anions, the anions apart and the film unpolarised. Then r²SCAN relaxed it for up to about eight steps at one k-point, with the channel's inner planes held, and lined up the two sides by the potentials at their atoms. The insulator's edges are medians over 6 cells of the glass alone, which PET-MAD quenched and r²SCAN relaxed. They are from PBE0 with 1/ε∞ of exact exchange, in one snapshot of PET-MAD's zero-point and 300 K vibrations. The channel's edges are HSE06's at r²SCAN's lattice, with the valence edge raised as spin–orbit coupling raises r²SCAN's. The code is our DFT code, but for the channel's lattice and spin–orbit shift and the glass's ε∞, which are VASP's. The optical permittivity is from r²SCAN in VASP.", "check_against_measurements": {"summary": "This method failed its check, against internal photoemission from one group on 12 channels and photoemission from seven groups on silicon. Between channels, a change in the insulator's conduction edge over the channel's valence edge was 0.68 eV off (root mean square), where 0.5 was allowed and predicting no change gives 0.70. A change of insulator was 0.69 eV off for electrons, against 0.64, and 0.87 for holes, against 0.92. Without silica, both were about twice as far off as predicting no change. Against internal photoemission, the conduction edges of insulators other than silica lay 0.5 eV too low on silicon, on average, and 0.5 eV too high on germanium. Barriers for holes were 0.7 eV too high on average, and Al₂O₃'s and HfO₂'s on silicon 0.9 to 2.3 eV too high. Nine of the alloy channels weren't compared, SiGe among them. The channel's gap, which the barrier for electrons subtracts, is unchecked, as are the density, the permittivity and the bonds.", "properties": {}}, "caveats": ["The potential feels no long-range field, and it sets where the ions near the interface end up, and so the interface's dipole. Melting eight pairs again in r²SCAN moved their mean barriers by up to 0.7 eV, and the standard errors leave that out.", "A stack has a gap if r²SCAN gives it over 0.3 eV at its one k-point. The others are averaged in, and the mean is unsound if they are the majority.", "By our own rule, a cell is partly crystallised if its cations' strongest Bragg peak is over half a perfect crystal's. Glassy ones have 0.15 to 0.4 of it, and some lie between.", "The hybrid's gaps of these glasses can miss those of real films by about 2 eV either way. Silica's is 9.9 eV against a measured 8.9 (Afanas'ev and Stesmans, 2000)."], "against_photoemission": "This very pair wasn't compared. In the check's Si₀.₆Hf₀.₄O₂ on Si, the insulator's conduction edge over the channel's valence edge is 0.28 eV above one group's measured value, and the barrier for holes is 1.22 eV above one group's measured value. In the check's SiO₂ on Si, the insulator's conduction edge over the channel's valence edge is 0.11 eV below the median of 3 series of measurements (whose values span 0.2 eV), and the barrier for holes is 1.13 eV above the median of 5 series of measurements (whose values span 0.5 eV). In the check's Ta₂O₅ on Si, the barrier for holes is 0.53 eV above one group's measured value. This design may miss by another amount.", "percent_of_stacks_with_a_gap": 60.0, "channel_gap_ev": 0.915, "values": {"electron_barrier_ev": 1.018, "hole_barrier_ev": 4.824, "insulator_gap_ev": 6.758, "density_g_cm3": 4.57, "optical_permittivity": 2.94}, "standard_errors_of_sampling": {"electron_barrier_ev": 0.235, "hole_barrier_ev": 0.242, "insulator_gap_ev": 0.165, "density_g_cm3": 0.097, "optical_permittivity": 0.047}, "standard_deviation_between_stacks_ev": 0.672, "with_the_glass_edges_from": {"r2scan": {"electron_barrier_ev": 0.036, "hole_barrier_ev": 3.282}, "hse06": {"electron_barrier_ev": 0.399, "hole_barrier_ev": 4.039}, "dielectric_dependent_pbe0_at_rest": {"electron_barrier_ev": 1.059, "hole_barrier_ev": 5.056}}, "partly_crystallised_but_counted_with_the_rest": {"stacks": "0 of 10", "cells_of_the_glass": "0 of 6"}, "definitions": "The barrier for holes is the channel's valence edge less the insulator's, and that for electrons is the insulator's conduction edge less the channel's. By our own rule, the glass's valence edge passes over one filled level for every 20 anions, which in oxides usually puts it 0.2 to 0.7 eV under the highest, and with nitrogen can put it further. Its conduction edge passes over up to as many empty levels that are spread over fewer than ten atoms.", "run_times": ["r²SCAN and HSE06 on the channel's crystal in our DFT code (8 atoms): 120 s on 16 vCPUs (Intel Xeon).", "melt, quench and vibrations of the glass with PET-MAD, 6 runs (104 atoms): 1,718 to 2,191 s each on 4 vCPUs (AMD EPYC).", "r²SCAN relaxation of the glass in our DFT code, 6 runs (104 atoms): 182 to 539 s each on 16 vCPUs (AMD EPYC, Intel Xeon).", "levels of the glass in our DFT code, once with HSE06 and twice with dielectric-dependent PBE0, 6 runs (104 atoms): 229 to 577 s each on 16 vCPUs (AMD EPYC, Intel Xeon).", "melt and quench of the insulator on the channel with PET-MAD, 10 runs (221 atoms): 585 to 1,958 s each on 16 vCPUs (AMD EPYC, Intel Xeon).", "r²SCAN relaxation of the stack in our DFT code, 10 runs (221 atoms): 124 to 564 s each on 16 vCPUs (AMD EPYC, Intel Xeon)."]}